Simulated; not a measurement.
{"formula": "W2O3(PO4)2", "space_group": "Pnma", "property": "point defect", "of": {"defect": "C on O's site", "site": ["O", "4c", 0.3278, 0.25, 0.5176]}, "method": {"name": "r²SCAN supercell at one k-point, searched from several starting structures in PBEsol, corrected for its size, and set against HSE06's band edges", "program": "VASP 6.6.1, with our DFT code for the band edges and the permittivity, our DFT code for the search for higher spins, and pydefect 0.10.1 for the correction", "known_error": "Twenty-four acceptors' levels were 0.26 eV from measured ones on average, and mostly too deep; formation energies were 0.5 eV off for Schottky and Frenkel pairs, nearly all in halides, and a like calculation of neutral oxygen vacancies was 0.8 eV off."}, "notes": ["Only the nearest neighbours are listed, so longer bonds may be left out. In such a compound of W, HSE06's gap may be too wide as well as too narrow, and the levels' depths err with it. The edges' error also passes into the formation energies of charged states, and of those with a shallow or localised carrier.", "The remaining notes are on the crystal's structure and ground state.", "The gap in r²SCAN is typically 20 to 30% too narrow, by our tests."], "caution": "Some of these results are doubtful; see the notes after them.", "values": {"host_band_gap_eV": 3.96, "stable_charges": [2, 1, 0], "further_charges_may_be_stable": true, "transition_levels": [{"charges": "+2/+1", "above_valence_band_eV": 2.54, "below_conduction_band_eV": 1.42}, {"charges": "+1/0", "above_valence_band_eV": 3.09, "below_conduction_band_eV": 0.87}], "formation_energy_with_fermi_level_at_valence_band_top_eV": {"+2": -0.36, "+1": 2.18, "0": 5.26, "-1": 9.34}, "formation_energy_with_fermi_level_in_mid_gap_eV": 3.6, "growth_for_these_energies": {"favours_the_defect": "most", "chemical_potentials_from_elements_at_0_K_eV": {"C": 0.0, "O": -2.37}, "in_equilibrium_with": ["elemental C", "solid WPO₅ from the Materials Project"]}, "unpaired_electrons": {"+2": 0, "+1": 1, "0": 0}}, "structure": {"cell": {"a": 15.841, "b": 6.256, "c": 8.019}, "sites": [["W", "4c", 0.0606, 0.25, 0.2356], ["W", "4c", 0.1975, 0.25, 0.597], ["P", "4c", 0.2449, 0.25, 0.003], ["P", "4c", 0.4153, 0.25, 0.5915], ["O", "4c", 0.1043, 0.25, 0.6985], ["O", "4c", 0.1525, 0.25, 0.0399], ["O", "4c", 0.157, 0.25, 0.376], ["O", "4c", 0.2617, 0.25, 0.8148], ["O", "4c", 0.3278, 0.25, 0.5176], ["O", "4c", 0.4813, 0.25, 0.453], ["O", "4c", 0.4881, 0.25, 0.1097], ["O", "8d", 0.0683, 0.5556, 0.206], ["O", "8d", 0.2095, 0.556, 0.5818]], "relaxed_in": "r²SCAN", "starting_structure": "a calculated one from the Materials Project"}, "ground_state": {"method": "r²SCAN", "program": "our DFT code", "energy_above_hull_meV_per_atom": 0, "magnetic_order": "none"}, "notes_on_the_results": {"notes": ["Charges from +2 to −2 were calculated, in a supercell of 120 atoms whose images lie 10.2 Å apart. There, at one mean-value k-point, away from Γ, VASP relaxed 22 defect structures with PBEsol, and then, with r²SCAN, the best at each charge that the defect held. A relaxation stops, often at its first step in the second functional, once it is predicted to gain under 4 meV more in the first or 8 meV in the second, and that gain is counted. One that runs out of steps may have up to 50 meV left. The size correction (after Kumagai and Oba) uses a static permittivity of 11.0 to 12.2 by axis. Of three sites it is on the one that is lowest at a charge of −2, by 0.10 and 0.25 eV in PBEsol. Its other charges were started only there, and on another site its levels may differ. Of the nine sites that O has, only three were calculated.", "Aligned by the mean electrostatic potential, HSE06's valence-band top lies 0.78 eV below r²SCAN's, and its conduction-band bottom 0.39 eV above r²SCAN's, whose gap is 2.79 eV with the supercell's settings. These values leave out spin–orbit coupling, which hardly changes the ground state's gap. Unless it is said below, a deep level stays put while those edges move, so its depth changes by that edge's shift.", "It isn't known whether the defect can turn negative.", "At a charge of 0, it has 1 O at 1.40 Å and 1 W at 1.96 Å, where O had 1 P at 1.51 Å and 1 W at 2.16 Å (of which 1 P is now 1.84 Å away), and lies 1.4 Å off the site, and one O atom has moved 0.8 Å off its site. At a charge of +1, with one unpaired electron and 46% of the atoms' spin on one C, it has 1 O at 1.35 Å and 1 W at 2.09 Å, where O had 1 P at 1.51 Å and 1 W at 2.16 Å (of which 1 P is now 1.87 Å away), and lies 1.4 Å off the site, and one O atom has moved 0.8 Å off its site. At a charge of +2, it has 1 O at 1.27 Å and 1 W at 2.24 Å, where O had 1 P at 1.51 Å and 1 W at 2.16 Å (of which 1 P is now 1.95 Å away), and lies 1.5 Å off the site, and one O atom has moved 0.9 Å off its site.", "At a charge of −2 it or the atoms near it can rearrange, but the best such structure that was found seems to miss being stable by 0.32 eV (which isn't settled) where it comes nearest: it has 1 P at 1.65 Å and 1 W at 1.96 Å, where O had 1 P at 1.51 Å and 1 W at 2.16 Å.", "Where a closed shell's last filled and first empty orbitals lay close in energy and were at least partly localised, our DFT code relaxed it in r²SCAN both without spin and as a triplet. For the charge of 0, where they lay 0.76 eV apart, the triplet lies 0.86 eV higher than the closed shell once the spread carriers have moved with the band edges (0.47 eV higher before). For the charge of −2, where they lay 0.13 eV apart, the triplet puts an electron into the conduction band, and so isn't counted as a state of the defect; its total energy is 0.21 eV lower than the closed shell's. With the true, wider gap the defect might hold such a triplet, so the spin at −2 is unsure in r²SCAN. No state with opposed spins and no net moment was sought.", "For the charge of −2 the higher spin is passed over only for how its spread carriers are counted. With the true, wider gap the defect might hold them otherwise than in r²SCAN, and that spin might then be the lower. So the energy at a charge of −2 turns on that, and isn't settled.", "These numbers aren't settled, and are only for information. With the Fermi level at the valence-band top, the formation energy came out at 13.51 eV at a charge of −2.", "O₂ is taken as no richer than at 1000 K and 1 bar, and all else is at 0 K. With the Fermi level less than 0.18 eV above the valence-band top its energy is below zero, so it would form until it had pushed the Fermi level back.", "With two or more holes, this defect may have a lower structure than the search found, since the atoms around it can then bond or move in more ways than were tried. So the values that this is likeliest to change aren't given, and the others are for the structures that were found."]}, "run_times": {"this_property": ["Our DFT code, r²SCAN single point (60 atoms, 12 k-points): 30 s on 4 vCPUs (AMD EPYC).", "Our DFT code, HSE06 single point with band energies (60 atoms, 8 k-points, bands at 2 k-points): 3.2 min on 32 vCPUs (AMD EPYC).", "Our DFT code, r²SCAN single point with band energies (60 atoms, 30 k-points, bands at 4 k-points): 20 s on 16 vCPUs (AMD EPYC).", "Our DFT code, r²SCAN DFPT Γ-point phonons, permittivity and Born charges with their ground state (60 atoms, 12 k-points, further k-points of its own for the field's response): 6.3 min on 16 vCPUs (AMD EPYC).", "pydefect, finite-size charge corrections, 24 runs: 2 to 4 s each on 4 vCPUs, summing to 63 s.", "Our DFT code, r²SCAN relaxation of a supercell's atoms, to compare its spins, 4 runs (120 atoms, 1 k-point): from 5.5 min (3 steps) to 27 min (spin-polarised, 7 steps) on 4 vCPUs (Intel Xeon), summing to 56 min.", "Its runs, timed or not, include those on the perfect crystal, and any on an element, but not those behind its hull of competing phases."]}}